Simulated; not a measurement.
{"formula": "CsVOF4", "space_group": "Pnma", "property": "Bader charges", "method": {"name": "r²SCAN, with Bader's analysis of the density", "program": "our DFT code", "known_error": "In our tests on over 100 crystals, our DFT code's and VASP's mean charges of an element differed by 0.01 e in the median, and by about 0.3 e at most, in perchlorates, where our DFT code's match a calculation with all the electrons."}, "notes": ["A Bader charge is not an oxidation state: in a salt it's usually smaller, and in an alloy it also counts how the atoms share the space.", "Our own script averages the atoms' charges, and gives any maximum of the density on a bond between two like atoms of a non-metal or metalloid to those atoms.", "The remaining notes are on the crystal's structure and ground state.", "In a chromate or an alkali metal's vanadate, the gap in r²SCAN can be too wide, as four were by 15 to 23% in our tests."], "caution": "The crystal's structure or ground state is in some doubt; see the notes after the results.", "structure": {"cell": {"a": 5.556, "b": 6.275, "c": 13.956}, "sites": [["Cs", "4c", 0.0087, 0.25, 0.1288], ["V", "4c", 0.5256, 0.25, 0.8564], ["O", "4c", 0.2597, 0.25, 0.5798], ["F", "4c", 0.1565, 0.25, 0.7646], ["F", "4c", 0.2934, 0.25, 0.9455], ["F", "8d", 0.0219, 0.0318, 0.3372]], "relaxed_in": "r²SCAN", "starting_structure": "a measured one from the Crystallography Open Database"}, "values": {"mean_charges_e": {"Cs": 0.96, "V": 2.46, "O": -0.74, "F": -0.67}, "mean_basin_volumes_Å3": {"Cs": 35.6, "V": 6.3, "O": 18.3, "F": 15.3}}, "ground_state": {"method": "r²SCAN", "program": "our DFT code", "energy_above_hull_meV_per_atom": 0, "magnetic_order": "none"}, "notes_on_the_results": {"notes": ["The remaining notes are on the crystal's structure and ground state.", "The crystal's relaxation moved far from the starting structure."]}, "run_times": {"this_property": ["Our DFT code, r²SCAN single point with Bader charges (28 atoms, 80 k-points): 14 s on 16 vCPUs (AMD EPYC)."]}}